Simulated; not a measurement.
{"formula": "TiNi", "space_group": "Pm-3m", "property": "relaxed structure and ground state", "method": {"name": "PBE+D3", "program": "dft", "in_general": "The crystal is relaxed with density functional theory in a plane-wave PAW code, using PBE+D3, with spin. That is PBE, a GGA functional, with the D3(BJ) correction for dispersion forces. DFT starts from a learned potential's guess (PET-MAD or PET-OMat) where that lies near the starting structure, and from the starting structure too where the guess goes far. A few collinear magnetic orders are tried wherever a moment survives, and the relaxation keeps the starting symmetry unless such an order lowers it. All this is at 0 K, for perfectly ordered crystals, without zero-point energy, spin–orbit coupling or a Hubbard U."}, "values": {"volume_Å3_per_atom": 13.09, "density_g_per_cm3": 6.76, "formation_energy_eV_per_atom": -0.369, "band_gap_eV": 0.0, "magnetic_order": "none"}, "structure": {"cell": {"a": 2.97}, "sites": [["Ti", "1a", 0, 0, 0], ["Ni", "1b", 0.5, 0.5, 0.5]], "relaxed_in": "PBE+D3", "starting_structure": "a calculated one from the Materials Project", "before_relaxation": {"space_group": "Pm-3m", "cell": {"a": 2.988}, "sites": [["Ti", "1a", 0, 0, 0], ["Ni", "1b", 0.5, 0.5, 0.5]]}}, "notes_on_the_results": {"notes": ["Relaxed TiNi: space group Pm-3m, 2 atoms in the primitive cell, 13.09 Å³ per atom, 6.76 g/cm³", "Neighbours: Ti has 8 Ni at 2.57 Å and 6 Ti at 2.97 Å. Ni has 8 Ti at 2.57 Å and 6 Ni at 2.97 Å.", "Formation energy: −0.369 eV per atom, from ω-Ti (space group P6/mmm; PBE+D3 puts this form 15 meV per atom lower than hcp Ti) and ferromagnetic fcc Ni (space group Fm-3m).", "Magnetism: no moments. No lower state came from starting with parallel or opposed spins.", "Band gap (PBE+D3): none, so it is a metal. The density of states at the Fermi level, averaged over about 0.1 eV, is 1.35 per eV per atom."]}, "run_times": {"this_calculation": ["PBE+D3 single point, 12 runs: from 1 s (2 atoms, 2,048 k-points, spin-polarised, light settings) to 15 s (4 atoms, 1,024 k-points, spin-polarised, light settings) on 4 vCPUs, summing to 55 s.", "PBE+D3 relaxation, 2 runs (2 atoms): 5 s (3,456 k-points, 4 steps) and 10 s (8,788 k-points, 3 steps) on 4 vCPUs.", "PBE+D3 single point with band energies (2 atoms, 13×13×13 k-mesh, bands at 288 k-points): 2 s on 4 vCPUs (AMD EPYC).", "s-dftd3, D3 dispersion energies at several volumes (2 atoms): 1 s on 4 vCPUs (AMD EPYC).", "Together these used 4.9 vCPU-minutes."]}}